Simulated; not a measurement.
{"material": "amorphous SiO₂/largely crystalline HfO₂ with an oxide layer of 75% Tc and 25% Nb", "family": "dipole layers between amorphous silica and largely crystalline hafnia", "design": {"dopant": "Nb", "codopant": "Tc", "share": 75}, "added_cations_1e14_per_cm2": {"Nb": 1.81, "Tc": 5.44}, "method": "Learned potentials made this structure. NEP89 quenched the two films, and PET-MAD relaxed them, and then, with every mass set to 25 u, melted the middle of the stack at 5000 K, held it at 3200 K for 4.5 ps, cooled it to 1400 K in 9 ps and then to 100 K, and relaxed it. r²SCAN at 500 eV (PAW, Γ point, dipole correction) then relaxed it for up to 12 steps, towards 0.12 eV/Å. Atoms tagged 0 stayed where the potentials put them, and those tagged 2 moved as one body. The undoped stacks' and crystalline oxides' values were calculated beforehand in the DFT code, with the same PAW files. A threshold shift is the vacuum step of a blank, which is the same stack with a layer of HfO₂, less this stack's. In trials with Tc alone, no chain of bonds joined the silica to the hafnia in 8 of 11 cells. The shift of such a cell is that of two separate faces with the oxide between them, and not of a bonded gate stack.", "check_against_measurements": "This method missed its check: for six elements, differences between mean shifts were 0.32 V off, where 0.25 was allowed and predicting no change gives 0.44. That supports a large change's direction, and not its size. The other quantities are unchecked. No measured shift was compared for Nb. No measured shift was compared for Tc.", "limits": "There is no silicon channel, gate metal or fixed charge, and the layer was put at the interface by hand. The potentials have no explicit long-range electrostatics. PET-MAD's energies favour large dipoles more than r²SCAN's do, so it probably exaggerates differences between layers. The slab's free faces can set its gap. The melt's height is fixed by an assumed volume for each oxide, which the added thickness mostly repeats.", "note": "This is one small glass. Its step scatters from glass to glass by 0.6 to 1.2 V, depending on the layer, so only the mean of many is a prediction. A state's shares are as the DFT code divides it among the atoms, and another division would give other shares.", "zero_of_the_shifts": "The blank only adds HfO₂ to HfO₂, which should shift nothing, yet its vacuum step lies 0.26 ± 0.05 V from that of the stack with no layer, for an unknown cause. So the zero of these shifts is unsure by about that much, and those from the blank were mostly more negative than the measured ones.", "r2SCAN": {"vacuum_step_hafnia_less_silica_eV": 0.17, "slab_gap_eV": 0.715, "highest_filled_state_shares": {"Si": 0.0, "O": 0.96, "Hf": 0.04, "Tc": 0.0, "Nb": 0.0}, "lowest_empty_state_shares": {"Si": 0.0, "O": 0.49, "Hf": 0.03, "Tc": 0.48, "Nb": 0.01}, "threshold_shift_V": -0.567, "largest_force_left_eV_per_angstrom": 0.092, "dopants": {"Nb": {"effective_coordination_number": 4.19, "oxygen_bond_angstrom": 1.876, "share_of_its_oxygens_on_Si": 0.62, "share_of_its_oxygens_on_Hf": 0.0}, "Tc": {"effective_coordination_number": 4.16, "oxygen_bond_angstrom": 1.748, "share_of_its_oxygens_on_Si": 0.11, "share_of_its_oxygens_on_Hf": 0.59}}, "Si_O_Si_bridges": 44, "oxygens_on_one_Si": 8, "O_O_bonds": 0}, "structure_from_the_learned_potentials": {"cell_angstrom": [10.5, 10.5, 33.0], "elements": "Si O O Si Si Si Si O O Si Si O Si O O O O O O Si O O Si O O O O Si O Si O Si O O O O O O Si O O O Si O Si O Si Si O Si O Si Si O O Si O O O O O O O Si O Si O O O O O O O O O O Hf O O O O O O Hf Hf O Hf Hf Hf Hf O Hf O O Hf Hf Hf O O O O O O Hf Hf O O O O O O O Hf O O Hf O O O O O Hf O Hf O O O O O O O Hf O Hf O Hf Hf O O O Hf O Hf Hf Tc O O O O O O O O O O O Tc O O O Tc O O O O O O Tc O Tc Nb O Nb O O Tc O O", "tags": "1110011111001010100011011001101010001010101110000111001010011011011101011112112112111111121112112111212211211121221112212111221212211211211122111111111111111111111111111111111111", "positions_angstrom": [[9.753, 0.619, 13.828], [4.201, 4.136, 10.979], [4.637, 0.708, 12.144], [3.596, 3.694, 6.808], [5.059, 10.08, 8.628], [7.673, 4.974, 12.109], [2.333, 6.095, 12.728], [2.779, 7.556, 12.17], [9.251, 2.081, 13.402], [1.736, 8.781, 12.194], [6.963, 6.134, 8.395], [6.933, 4.547, 8.686], [9.781, 9.508, 11.07], [4.485, 0.013, 5.418], [6.135, 5.185, 12.521], [4.47, 0.942, 7.932], [8.072, 9.582, 17.482], [0.477, 1.61, 8.075], [4.698, 9.013, 7.48], [1.615, 8.083, 7.267], [1.081, 2.228, 20.532], [10.235, 5.713, 9.564], [4.222, 6.594, 6.761], [10.356, 3.656, 11.501], [7.738, 3.787, 10.982], [10.227, 4.294, 7.417], [6.672, 10.283, 8.794], [3.584, 0.409, 10.964], [5.003, 3.042, 13.33], [5.058, 1.201, 6.415], [8.66, 4.553, 13.303], [3.952, 9.093, 6.016], [10.09, 0.064, 9.905], [4.401, 7.62, 5.48], [2.312, 8.982, 6.058], [0.42, 6.954, 7.194], [2.3, 10.198, 11.61], [8.428, 6.353, 7.693], [4.244, 3.043, 9.786], [5.656, 6.439, 7.503], [1.418, 6.144, 14.08], [4.059, 3.789, 8.356], [4.746, 1.491, 13.576], [3.256, 1.799, 10.196], [7.156, 3.233, 9.581], [4.502, 2.638, 5.964], [7.608, 0.792, 7.896], [0.862, 3.185, 7.892], [8.03, 2.126, 8.767], [7.334, 7.684, 11.082], [1.439, 10.021, 20.487], [0.628, 4.659, 10.467], [9.959, 5.845, 7.934], [2.048, 3.235, 6.792], [8.398, 8.819, 10.683], [10.395, 0.1, 8.329], [6.708, 7.097, 9.693], [1.39, 3.783, 9.319], [3.802, 5.15, 6.16], [4.291, 9.815, 9.998], [5.979, 0.65, 14.202], [8.996, 0.065, 7.466], [0.608, 3.802, 14.081], [4.745, 4.388, 12.485], [0.916, 9.347, 8.068], [9.879, 3.521, 13.064], [5.76, 2.462, 9.846], [6.312, 8.342, 12.174], [6.688, 1.162, 6.58], [1.642, 5.431, 11.433], [2.917, 7.122, 7.676], [8.181, 6.436, 11.671], [3.776, 10.375, 21.535], [1.187, 8.04, 23.118], [9.747, 9.605, 22.624], [6.814, 0.07, 27.582], [1.215, 2.778, 18.458], [8.232, 3.634, 21.009], [8.744, 5.847, 25.942], [6.705, 5.848, 21.376], [6.728, 10.181, 21.538], [10.008, 3.806, 25.201], [8.708, 7.381, 15.666], [5.212, 9.808, 22.999], [6.228, 3.777, 21.352], [9.22, 7.262, 18.377], [10.439, 0.6, 21.543], [5.502, 6.532, 22.973], [0.396, 2.223, 24.332], [5.342, 5.647, 26.452], [9.188, 7.329, 23.811], [5.665, 2.194, 24.686], [4.618, 4.709, 22.523], [3.655, 9.238, 26.41], [4.83, 2.166, 18.768], [10.412, 5.73, 24.671], [7.681, 7.425, 25.236], [2.079, 3.313, 22.886], [3.546, 8.4, 19.542], [1.427, 0.671, 23.054], [6.727, 4.648, 27.426], [8.796, 2.499, 18.364], [0.447, 7.348, 25.706], [5.574, 9.689, 26.392], [2.605, 8.68, 21.799], [6.429, 8.251, 23.698], [7.488, 2.513, 25.492], [6.47, 5.809, 24.678], [4.095, 1.36, 23.529], [3.954, 6.533, 24.347], [2.066, 2.31, 25.327], [8.418, 8.216, 20.826], [2.819, 0.382, 25.155], [6.14, 7.717, 26.562], [3.513, 0.38, 18.86], [10.077, 3.985, 21.211], [10.414, 5.362, 22.672], [6.46, 0.102, 24.775], [4.7, 3.934, 25.429], [2.533, 10.05, 16.648], [3.588, 6.378, 26.954], [3.292, 4.433, 24.064], [4.5, 7.957, 21.944], [9.992, 7.444, 21.909], [8.623, 9.104, 25.853], [9.967, 0.638, 25.297], [4.098, 7.579, 16.928], [8.979, 2.234, 27.532], [5.453, 6.274, 18.968], [1.915, 5.473, 24.92], [4.535, 1.124, 25.978], [0.403, 6.506, 18.933], [1.376, 8.99, 13.756], [8.257, 0.763, 26.413], [3.508, 9.297, 23.863], [10.299, 9.105, 24.608], [8.381, 3.89, 26.627], [6.605, 8.5, 19.252], [0.465, 4.445, 19.287], [6.376, 2.548, 22.868], [2.538, 7.506, 25.71], [1.533, 9.437, 25.458], [2.938, 1.748, 21.854], [7.704, 6.671, 19.645], [7.358, 9.926, 19.956], [0.822, 0.75, 18.222], [0.728, 3.458, 16.589], [0.009, 9.201, 16.294], [8.965, 0.149, 20.013], [9.893, 2.286, 22.518], [6.195, 3.486, 19.33], [3.937, 9.206, 14.25], [6.377, 0.631, 19.167], [8.216, 3.654, 16.037], [8.672, 10.308, 14.75], [6.576, 8.6, 15.195], [8.855, 9.001, 16.078], [4.399, 2.53, 20.739], [0.664, 0.786, 14.61], [0.699, 6.023, 16.673], [2.017, 9.992, 18.607], [3.369, 1.299, 14.413], [6.111, 2.513, 17.125], [2.902, 4.672, 15.754], [3.654, 5.309, 13.196], [7.731, 5.104, 18.164], [1.321, 8.437, 18.282], [3.986, 7.052, 18.514], [9.472, 5.961, 20.483], [7.607, 3.444, 17.585], [5.74, 9.257, 13.833], [2.669, 5.946, 18.636], [2.298, 10.268, 14.875], [1.161, 7.377, 20.653], [9.748, 10.3, 12.453], [1.267, 4.844, 15.529], [0.462, 8.406, 11.263], [3.108, 2.964, 18.194]]}, "structure_after_r2SCAN": {"cell_angstrom": [10.5, 10.5, 33.0], "elements": "Si O O Si Si Si Si O O Si Si O Si O O O O O O Si O O Si O O O O Si O Si O Si O O O O O O Si O O O Si O Si O Si Si O Si O Si Si O O Si O O O O O O O Si O Si O O O O O O O O O O Hf O O O O O O Hf Hf O Hf Hf Hf Hf O Hf O O Hf Hf Hf O O O O O O Hf Hf O O O O O O O Hf O O Hf O O O O O Hf O Hf O O O O O O O Hf O Hf O Hf Hf O O O Hf O Hf Hf Tc O O O O O O O O O O O Tc O O O Tc O O O O O O Tc O Tc Nb O Nb O O Tc O O", "tags": "1110011111001010100011011001101010001010101110000111001010011011011101011112112112111111121112112111212211211121221112212111221212211211211122111111111111111111111111111111111111", "positions_angstrom": [[9.77, 0.546, 13.791], [4.255, 4.156, 10.959], [4.744, 0.754, 12.09], [3.596, 3.694, 6.808], [5.059, 10.08, 8.628], [7.705, 4.966, 12.102], [2.372, 6.063, 12.684], [2.845, 7.51, 12.105], [9.27, 1.995, 13.31], [1.823, 8.749, 12.144], [6.963, 6.134, 8.395], [6.933, 4.547, 8.686], [9.84, 9.472, 11.026], [4.485, 0.013, 5.418], [6.172, 5.252, 12.497], [4.47, 0.942, 7.932], [8.164, 9.363, 17.51], [0.477, 1.61, 8.075], [4.698, 9.013, 7.48], [1.615, 8.083, 7.267], [1.092, 1.961, 20.363], [10.235, 5.719, 9.56], [4.222, 6.594, 6.761], [10.329, 3.645, 11.451], [7.722, 3.771, 10.985], [10.227, 4.294, 7.417], [6.672, 10.283, 8.794], [3.636, 0.436, 10.975], [5.112, 3.072, 13.295], [5.058, 1.201, 6.415], [8.665, 4.488, 13.297], [3.952, 9.093, 6.016], [10.123, 0.095, 9.916], [4.401, 7.62, 5.48], [2.312, 8.982, 6.058], [0.42, 6.954, 7.194], [2.39, 10.22, 11.703], [8.428, 6.353, 7.693], [4.257, 3.048, 9.781], [5.656, 6.439, 7.503], [1.448, 6.075, 14.032], [4.059, 3.789, 8.356], [4.842, 1.521, 13.531], [3.261, 1.816, 10.212], [7.153, 3.23, 9.574], [4.502, 2.638, 5.964], [7.608, 0.792, 7.896], [0.862, 3.185, 7.892], [8.03, 2.126, 8.767], [7.429, 7.658, 11.055], [1.569, 9.798, 20.225], [0.619, 4.657, 10.45], [9.959, 5.845, 7.934], [2.048, 3.235, 6.792], [8.518, 8.725, 10.551], [10.395, 0.1, 8.329], [6.718, 7.065, 9.714], [1.39, 3.783, 9.319], [3.802, 5.15, 6.16], [4.283, 9.822, 9.994], [6.075, 0.688, 14.165], [8.996, 0.065, 7.466], [0.636, 3.717, 13.987], [4.808, 4.411, 12.458], [0.916, 9.347, 8.068], [9.871, 3.455, 13.009], [5.762, 2.447, 9.823], [6.482, 8.384, 12.162], [6.688, 1.162, 6.58], [1.653, 5.402, 11.411], [2.917, 7.122, 7.676], [8.266, 6.406, 11.659], [3.874, 10.142, 21.421], [1.382, 7.783, 22.999], [9.911, 9.323, 22.492], [6.99, -0.206, 27.469], [1.267, 2.589, 18.328], [8.377, 3.37, 20.865], [8.919, 5.57, 25.829], [6.832, 5.545, 21.265], [6.876, 9.93, 21.423], [10.184, 3.53, 25.088], [8.706, 7.285, 15.535], [5.487, 9.472, 22.895], [6.373, 3.459, 21.231], [9.302, 7.006, 18.271], [10.502, 0.389, 21.438], [5.657, 6.199, 22.888], [0.56, 1.963, 24.224], [5.517, 5.37, 26.339], [9.375, 7.075, 23.715], [5.836, 1.934, 24.582], [4.748, 4.387, 22.43], [3.83, 8.961, 26.297], [4.934, 1.789, 18.661], [10.583, 5.457, 24.568], [7.856, 7.148, 25.123], [2.106, 3.071, 22.766], [3.718, 7.917, 19.659], [1.555, 0.405, 22.872], [6.902, 4.371, 27.313], [8.91, 2.21, 18.096], [0.622, 7.071, 25.593], [5.75, 9.412, 26.279], [2.819, 8.435, 21.691], [6.646, 7.946, 23.564], [7.663, 2.236, 25.379], [6.657, 5.521, 24.551], [4.181, 1.29, 23.435], [4.129, 6.248, 24.247], [2.241, 2.033, 25.214], [8.535, 7.998, 20.67], [2.994, 0.105, 25.041], [6.315, 7.441, 26.449], [3.662, -0.14, 18.694], [10.21, 3.745, 21.121], [10.573, 5.135, 22.559], [6.635, -0.174, 24.662], [4.875, 3.657, 25.316], [2.544, 9.983, 16.483], [3.763, 6.102, 26.841], [3.418, 4.092, 23.977], [4.699, 7.716, 21.922], [10.146, 7.22, 21.807], [8.798, 8.827, 25.74], [10.142, 0.362, 25.184], [4.321, 7.468, 16.972], [9.154, 1.957, 27.418], [5.538, 5.86, 18.891], [2.09, 5.196, 24.806], [4.71, 0.848, 25.865], [0.495, 6.289, 18.823], [1.456, 8.902, 13.707], [8.432, 0.486, 26.3], [3.72, 9.14, 23.733], [10.477, 8.835, 24.511], [8.556, 3.613, 26.514], [6.66, 8.145, 19.188], [0.598, 4.243, 19.198], [6.548, 2.243, 22.745], [2.713, 7.229, 25.597], [1.708, 9.16, 25.345], [3.082, 1.518, 21.791], [7.797, 6.363, 19.525], [7.496, 9.578, 19.839], [0.837, 0.529, 18.052], [0.818, 3.318, 16.468], [0.028, 9.047, 16.222], [9.079, -0.104, 19.929], [9.983, 2.022, 22.435], [6.33, 3.12, 19.194], [4.053, 9.225, 14.125], [6.46, 0.256, 19.058], [8.05, 3.469, 15.884], [8.717, 10.291, 14.793], [6.653, 8.652, 15.215], [8.872, 8.874, 16.029], [4.537, 2.227, 20.607], [0.717, 0.723, 14.497], [0.736, 5.886, 16.586], [2.033, 9.818, 18.436], [3.449, 1.319, 14.337], [6.14, 2.154, 17.023], [2.958, 4.57, 15.638], [3.685, 5.285, 13.172], [7.884, 4.771, 18.141], [1.572, 8.191, 18.113], [4.116, 6.734, 18.463], [9.592, 5.739, 20.397], [7.631, 3.148, 17.475], [5.873, 9.3, 13.808], [2.749, 5.677, 18.441], [2.384, 10.254, 14.713], [1.245, 7.242, 20.497], [9.703, 10.147, 12.463], [1.321, 4.738, 15.434], [0.578, 8.428, 11.168], [3.16, 2.557, 18.122]]}, "run_times": ["melt and quench of 2 cells with the learned potential PET-MAD, 64 runs (178 atoms): 2,289 to 5,426 s each on 4 vCPUs (AMD EPYC, Intel Xeon).", "r²SCAN relaxation, 127 runs (178 atoms): 216 to 880 s each on 16 vCPUs (AMD EPYC, Intel Xeon).", "HSE06 single point, 4 runs (178 atoms): 954 to 1,669 s each on 16 vCPUs (AMD EPYC, Intel Xeon)."]}